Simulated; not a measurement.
{"material": "amorphous SiO₂/largely crystalline HfO₂ with an oxide layer of Y, at 3.6×10¹⁴ cations/cm²", "family": "thinner and thicker dipole layers between amorphous silica and largely crystalline hafnia", "design": {"dopant": "Y", "codopant": null, "share": 50, "cations": 4}, "added_cations_1e14_per_cm2": {"Y": 3.63}, "method": "Learned potentials made this structure. NEP89 quenched the two films, and PET-MAD relaxed them, and then, with every mass set to 25 u, melted the middle of the stack at 5000 K, held it at 3200 K for 4.5 ps, cooled it to 1400 K in 9 ps and then to 100 K, and relaxed it. r²SCAN at 500 eV (PAW, Γ point, dipole correction) then relaxed it for up to 12 steps, towards 0.12 eV/Å. Atoms tagged 0 stayed where the potentials put them, and those tagged 2 moved as one body. The undoped stacks' and crystalline oxides' values were calculated beforehand in the DFT code, with the same PAW files. A threshold shift is the vacuum step of a blank, which is the same stack with a layer of HfO₂, less this stack's. The blank's layer has as many cations as this one. What HSE06 adds to the blank is taken from a blank with eight. No cell was tested for whether bonds still join the silica to the hafnia.", "check_against_measurements": "At this dose the method failed its check. With La, Al and Y, mean shifts from the blank were 0.165 V off, where predicting no shift gives 0.166, though the three came out in the measured order. From the stack with no layer, which wasn't the check's zero, they were 0.05 V off. The measured values were interpolated or scaled from other doses, and the other elements and quantities are unchecked at this one. Measured with Y alone, in other stacks: −0.14 V for 0.1 nm of its oxide, and −0.22 V for 0.7 nm (Zheng et al., IEEE Transactions on Electron Devices, 2022).", "limits": "There is no silicon channel, gate metal or fixed charge, and the layer was put at the interface by hand. The potentials have no explicit long-range electrostatics. PET-MAD's energies favour large dipoles more than r²SCAN's do, so it probably exaggerates differences between layers. The slab's free faces can set its gap. The melt's height is fixed by an assumed volume for each oxide, which the added thickness mostly repeats.", "note": "This is one small glass. Its step scatters from glass to glass by 0.6 to 1.2 V, depending on the layer, so only the mean of many is a prediction. A state's shares are as the DFT code divides it among the atoms, and another division would give other shares.", "zero_of_the_shifts": "The blank only adds HfO₂ to HfO₂, which should shift nothing, yet its vacuum step lies 0.21 ± 0.05 V from that of the stack with no layer, for an unknown cause. So the zero of these shifts is unsure by about that much, and those from the blank were mostly more negative than the measured ones. This layer's mean shift is negative from the blank and positive from the stack with no layer, so the calculation doesn't show which way it moves a threshold.", "threshold_shift_of_all_cells_V": {"mean": -0.165, "standard_error": 0.071, "cells": 128, "mean_from_the_stack_with_no_layer": 0.048}, "r2SCAN": {"vacuum_step_hafnia_less_silica_eV": -0.521, "slab_gap_eV": 3.432, "highest_filled_state_shares": {"O": 0.93, "Si": 0.0, "Hf": 0.07, "Y": 0.0}, "lowest_empty_state_shares": {"O": 0.53, "Si": 0.47, "Hf": 0.0, "Y": 0.0}, "threshold_shift_V": -1.357, "largest_force_left_eV_per_angstrom": 0.093, "dopants": {"Y": {"effective_coordination_number": 5.03, "oxygen_bond_angstrom": 2.245, "share_of_its_oxygens_on_Si": 0.65, "share_of_its_oxygens_on_Hf": 0.53}}, "Si_O_Si_bridges": 40, "oxygens_on_one_Si": 15, "O_O_bonds": 0}, "structure_from_the_learned_potentials": {"cell_angstrom": [10.5, 10.5, 28.0], "elements": "O Si Si O O Si Si O O Si O O O O O O Si Si O O O O O Si O O O O O Si O O Si Si Si O O O O O Si O Si O O Si O Si O O O O O O Si Si Si O Si O Si O O O O O Si Si Si O O O O O Hf O O O O O Hf O Hf O Hf O O O O Hf O O O O O Hf O Hf Hf O Hf O O Hf Hf O O O O Hf O O Hf O O Hf Hf O Hf Hf O Hf Hf O O O Hf O O O O Hf O Hf O O Hf Hf O O O O O O O Y Y O O O Y O Y O", "tags": "1000100101101101111100110000111110100111001011001001100111001011001001112222122121212212112222211222212112121122122112121111112121122112221111111111111111", "positions_angstrom": [[0.405, 3.965, 10.293], [0.858, 0.258, 6.578], [0.683, 7.931, 6.23], [0.767, 7.976, 7.86], [6.073, 3.386, 16.742], [5.648, 7.048, 6.485], [1.409, 3.101, 6.643], [2.465, 8.19, 14.276], [6.904, 7.275, 5.433], [4.628, 4.601, 13.9], [10.209, 10.089, 12.274], [8.52, 2.298, 8.106], [6.134, 4.032, 14.077], [5.233, 0.259, 11.74], [2.857, 6.079, 7.95], [2.612, 9.884, 12.384], [1.289, 7.231, 13.556], [6.904, 3.304, 15.31], [9.013, 7.837, 11.197], [2.171, 8.77, 9.915], [10.346, 3.455, 6.385], [1.143, 9.414, 5.696], [3.486, 3.53, 13.508], [9.288, 9.448, 11.169], [4.306, 6.373, 5.829], [8.108, 4.556, 6.884], [7.948, 8.412, 7.517], [8.141, 2.042, 5.633], [7.87, 10.225, 11.224], [7.689, 2.603, 9.494], [0.1, 3.315, 16.744], [4.617, 6.265, 9.977], [5.114, 6.681, 11.494], [8.178, 8.204, 5.896], [6.415, 0.116, 10.664], [1.36, 10.481, 8.101], [1.685, 6.778, 5.702], [2.203, 1.966, 10.782], [6.18, 9.472, 9.478], [10.434, 7.894, 13.979], [8.206, 0.493, 6.186], [6.148, 6.028, 7.633], [9.324, 4.414, 16.855], [6.993, 0.261, 7.281], [8.93, 5.266, 11.575], [2.616, 8.578, 11.454], [1.627, 2.932, 8.23], [8.802, 3.104, 6.709], [10.046, 9.563, 9.706], [5.395, 8.51, 7.214], [6.852, 3.969, 9.135], [8.664, 2.797, 10.771], [4.668, 5.753, 12.721], [9.749, 0.4, 6.7], [2.838, 5.842, 6.356], [1.706, 3.122, 9.844], [8.233, 6.504, 10.821], [6.692, 6.753, 11.362], [6.639, 9.308, 7.95], [1.596, 1.596, 6.01], [9.728, 3.853, 11.44], [2.412, 4.269, 6.07], [4.236, 8.057, 11.666], [7.047, 1.795, 14.858], [9.667, 7.594, 5.707], [8.064, 9.692, 5.191], [3.462, 5.519, 9.277], [0.899, 9.18, 8.951], [7.376, 5.182, 8.201], [8.22, 6.142, 9.214], [6.565, 1.53, 9.86], [2.965, 4.249, 9.986], [4.62, 6.525, 20.997], [4.29, 8.274, 22.808], [3.141, 10.025, 22.382], [7.098, 4.775, 22.762], [5.77, 4.481, 19.04], [9.543, 8.278, 22.805], [7.141, 10.028, 20.802], [1.333, 0.078, 16.475], [0.477, 1.275, 21.276], [4.24, 6.608, 17.676], [5.734, 4.774, 21.284], [2.228, 5.24, 17.015], [3.144, 3.024, 22.38], [1.846, 4.78, 22.758], [0.535, 7.82, 19.146], [7.147, 6.519, 20.8], [4.32, 0.598, 14.603], [7.411, 10.448, 15.315], [4.617, 3.025, 20.989], [4.616, 10.027, 20.998], [9.868, 6.528, 20.992], [1.845, 1.275, 22.748], [9.542, 4.78, 22.809], [4.698, 8.7, 17.732], [5.978, 8.619, 19.203], [8.397, 6.525, 22.385], [5.732, 1.277, 21.287], [9.54, 1.271, 22.804], [8.395, 3.026, 22.39], [3.16, 8.373, 19.16], [1.892, 3.029, 20.796], [1.7, 3.464, 18.485], [3.09, 1.075, 16.048], [7.147, 3.025, 20.804], [1.831, 1.555, 14.414], [9.868, 3.029, 21.0], [0.97, 1.57, 18.786], [7.586, 9.922, 18.737], [9.861, 10.025, 20.987], [7.101, 8.274, 22.754], [10.1, 1.095, 17.174], [1.892, 10.022, 20.795], [1.896, 6.524, 20.796], [7.0, 2.915, 18.683], [2.327, 6.546, 18.758], [4.286, 1.279, 22.808], [2.976, 6.838, 15.774], [3.144, 6.524, 22.383], [4.319, 5.243, 15.364], [1.616, 9.554, 18.343], [9.4, 6.541, 18.758], [1.713, 5.827, 14.261], [0.565, 5.013, 19.171], [6.522, 9.813, 17.005], [0.482, 4.779, 21.281], [3.212, 4.618, 19.166], [1.848, 8.277, 22.752], [9.776, 5.957, 16.868], [1.905, 7.925, 17.069], [8.395, 10.024, 22.384], [7.098, 1.279, 22.763], [4.418, 4.58, 17.498], [6.78, 9.277, 13.988], [4.288, 4.771, 22.803], [0.481, 8.278, 21.277], [5.73, 8.276, 21.284], [8.351, 4.013, 15.611], [6.119, 1.216, 19.211], [3.176, 2.826, 17.063], [8.229, 1.454, 17.789], [8.559, 4.331, 18.306], [3.532, 10.364, 17.621], [8.331, 8.061, 18.534], [0.586, 9.981, 14.157], [1.256, 3.678, 14.427], [4.544, 8.188, 15.737], [10.392, 3.491, 12.846], [1.713, 7.311, 11.963], [3.432, 1.453, 12.502], [9.95, 10.027, 18.288], [4.688, 9.16, 13.751], [9.389, 0.199, 15.439]]}, "structure_after_r2SCAN": {"cell_angstrom": [10.5, 10.5, 28.0], "elements": "O Si Si O O Si Si O O Si O O O O O O Si Si O O O O O Si O O O O O Si O O Si Si Si O O O O O Si O Si O O Si O Si O O O O O O Si Si Si O Si O Si O O O O O Si Si Si O O O O O Hf O O O O O Hf O Hf O Hf O O O O Hf O O O O O Hf O Hf Hf O Hf O O Hf Hf O O O O Hf O O Hf O O Hf Hf O Hf Hf O Hf Hf O O O Hf O O O O Hf O Hf O O Hf Hf O O O O O O O Y Y O O O Y O Y O", "tags": "1000100101101101111100110000111110100111001011001001100111001011001001112222122121212212112222211222212112121122122112121111112121122112221111111111111111", "positions_angstrom": [[0.354, 3.809, 10.299], [0.858, 0.258, 6.578], [0.683, 7.931, 6.23], [0.767, 7.976, 7.86], [6.158, 2.985, 16.49], [5.648, 7.048, 6.485], [1.409, 3.101, 6.643], [2.579, 7.832, 14.059], [6.904, 7.275, 5.433], [4.776, 4.318, 13.714], [10.232, 10.03, 12.251], [8.52, 2.298, 8.106], [6.286, 3.747, 13.854], [5.253, 0.137, 11.709], [2.857, 6.079, 7.95], [2.644, 9.631, 12.318], [1.437, 6.885, 13.287], [7.012, 2.937, 15.07], [9.037, 7.807, 11.142], [2.209, 8.729, 9.838], [10.346, 3.455, 6.385], [1.143, 9.414, 5.696], [3.629, 3.257, 13.335], [9.3, 9.413, 11.148], [4.306, 6.373, 5.829], [8.108, 4.556, 6.884], [7.948, 8.412, 7.517], [8.141, 2.042, 5.633], [7.902, 10.216, 11.198], [7.67, 2.594, 9.492], [0.184, 2.87, 16.606], [4.69, 6.038, 9.898], [5.199, 6.491, 11.386], [8.178, 8.204, 5.896], [6.443, 0.081, 10.645], [1.36, 10.481, 8.101], [1.685, 6.778, 5.702], [2.223, 1.839, 10.712], [6.205, 9.434, 9.476], [10.567, 7.556, 13.633], [8.206, 0.493, 6.186], [6.148, 6.028, 7.633], [9.41, 3.972, 16.694], [6.993, 0.261, 7.281], [9.021, 5.224, 11.568], [2.718, 8.384, 11.321], [1.627, 2.932, 8.23], [8.802, 3.104, 6.709], [10.052, 9.569, 9.693], [5.395, 8.51, 7.214], [6.852, 3.969, 9.135], [8.59, 2.764, 10.807], [4.769, 5.55, 12.611], [9.749, 0.4, 6.7], [2.838, 5.842, 6.356], [1.683, 3.032, 9.849], [8.314, 6.441, 10.793], [6.764, 6.633, 11.293], [6.639, 9.308, 7.95], [1.596, 1.596, 6.01], [9.715, 3.752, 11.473], [2.412, 4.269, 6.07], [4.337, 7.886, 11.514], [7.144, 1.441, 14.57], [9.667, 7.594, 5.707], [8.064, 9.692, 5.191], [3.387, 5.466, 9.29], [0.899, 9.18, 8.951], [7.376, 5.182, 8.201], [8.292, 6.098, 9.183], [6.554, 1.496, 9.835], [2.853, 4.234, 10.03], [4.745, 6.059, 20.77], [4.415, 7.809, 22.581], [3.267, 9.559, 22.155], [7.224, 4.309, 22.534], [5.861, 4.036, 18.815], [9.668, 7.812, 22.578], [7.267, 9.563, 20.575], [1.407, -0.34, 16.285], [0.603, 0.809, 21.048], [4.31, 6.206, 17.466], [5.86, 4.308, 21.056], [2.311, 4.823, 16.728], [3.27, 2.559, 22.152], [1.972, 4.315, 22.531], [0.614, 7.384, 18.926], [7.273, 6.053, 20.573], [4.401, 0.274, 14.513], [7.504, 10.118, 15.135], [4.743, 2.559, 20.762], [4.741, 9.562, 20.77], [9.994, 6.063, 20.765], [1.97, 0.809, 22.521], [9.667, 4.315, 22.581], [4.784, 8.289, 17.545], [6.091, 8.155, 18.98], [8.523, 6.06, 22.158], [5.858, 0.812, 21.06], [9.665, 0.805, 22.576], [8.521, 2.56, 22.163], [3.234, 7.934, 18.958], [2.017, 2.563, 20.568], [1.814, 3.001, 18.326], [3.154, 0.698, 15.928], [7.273, 2.56, 20.577], [1.92, 1.281, 14.304], [9.993, 2.563, 20.773], [1.104, 1.07, 18.591], [7.696, 9.467, 18.504], [9.987, 9.56, 20.76], [7.226, 7.809, 22.527], [10.171, 0.668, 16.989], [2.017, 9.556, 20.568], [2.022, 6.059, 20.568], [7.072, 2.465, 18.449], [2.397, 6.112, 18.52], [4.412, 0.814, 22.58], [3.07, 6.472, 15.556], [3.269, 6.058, 22.156], [4.472, 4.918, 15.188], [1.712, 9.142, 18.175], [9.464, 6.103, 18.568], [1.853, 5.487, 13.991], [0.674, 4.556, 18.948], [6.602, 9.412, 16.795], [0.608, 4.314, 21.054], [3.302, 4.208, 18.929], [1.974, 7.811, 22.525], [9.883, 5.507, 16.689], [1.996, 7.535, 16.851], [8.521, 9.559, 22.157], [7.224, 0.814, 22.536], [4.525, 4.19, 17.274], [6.876, 8.955, 13.806], [4.414, 4.305, 22.575], [0.607, 7.813, 21.05], [5.856, 7.811, 21.056], [8.464, 3.597, 15.429], [6.225, 0.758, 18.984], [3.284, 2.436, 16.902], [8.28, 1.059, 17.483], [8.634, 3.886, 18.132], [3.6, 9.959, 17.472], [8.405, 7.594, 18.243], [0.712, 9.617, 14.026], [1.339, 3.401, 14.396], [4.631, 7.823, 15.548], [10.385, 3.342, 12.861], [1.902, 7.009, 11.698], [3.43, 1.226, 12.418], [9.949, 9.629, 18.124], [4.784, 8.879, 13.623], [9.48, -0.219, 15.269]]}, "run_times": ["melt and quench of 2 cells with the learned potential PET-MAD, 64 runs (154 atoms): 2,004 to 4,438 s each on 4 vCPUs (AMD EPYC, Intel Xeon).", "r²SCAN relaxation, 128 runs (154 atoms): 98 to 738 s each on 16 vCPUs (AMD EPYC, Intel Xeon).", "HSE06 single point, 4 runs (154 atoms): 364 to 607 s each on 16 vCPUs (AMD EPYC)."]}